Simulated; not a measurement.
{"step": "CH3CC* → CH2CC* + H*", "face": "tetragonal MoSi₂(112)", "about": "Part of a network of reactions for the thermal atomic layer deposition of MoSi2 on itself. The slab was cut from the crystal at rev-vdW-DF2's lattice (a = 3.215, c = 7.867 Å), and is 8.3 Å thick, with its lowest 57% of atoms held and Si outermost. In rev-vdW-DF2 it had the lowest surface energy of 19 endings of 9 low-index faces that aren't polar, each in its smallest cell, at chemical potentials midway between those of the film's equilibria with its two neighbouring solids. In rev-vdW-DF2's tests of this slab with Cl, CO and an adatom, a finer k-mesh than the energies' moved an energy of adsorption by up to 0.02 eV (1.8%), a wider cell (where the site was the same) by 0.03 eV (2.3%), and more held layers by 0.09 eV (7.4%), where the percentages are of those energies' mean size. Its outer atoms shift off their symmetric places, in patterns that lie within 0.02 eV a cell of one another. The film is taken to be this form of the crystal, though it may grow in another, or be amorphous.", "method": "Plane-wave PAW DFT in our DFT code. rev-vdW-DF2 made the structures and vibrations, from starts that learned potentials proposed, and r²SCAN+rVV10, optB88-vdW and RPBE are single points on those structures. optB88-vdW is close kin to rev-vdW-DF2, so their agreement shows little, and RPBE has no dispersion, so it binds large fragments too weakly. A star marks what is adsorbed. Each fragment is alone in its cell on a clean face, where a film that grows is crowded and rough. Energies are electronic, with no zero-point energy unless they say so. The slab is Mo24Si60, with its lowest 48 atoms held, in a cell of 1.24 nm² by 25 Å, with a dipole correction. Its k-mesh is 2×2 shifted for structures and 3×3 for energies, which are extrapolated from a Gaussian smearing of 0.2 eV. Each energy had a search for lower electronic states. rev-vdW-DF2's also tested for a magnet, and the other methods have spin only where it found one. Wavenumbers are with the slab held still, so by the reduced mass the stretch of a bond to one of its atoms is too low, by up to about half where that atom is much the lighter. Reactants and products are each at their lowest found, and apart, from runs that aren't among those timed here. Atoms count as bonded within 1.22 times the sum of their covalent radii plus 0.1 Å, and hollows of different stacking aren't told apart.", "search": "The learned potential PET-MAD began 18 scans and 40 guesses with the bonds half made, and refined the lowest, which it also tried at 24 other places. Another learned potential climbed from 32 copies of the lowest tops. DFT tried 2 of the lowest paths, and a lower one may exist. Moves between sites and conformers are taken to be faster than the step. One calculator jumped between all these structures, which is the likely cause of any warning on its trajectory's energy.", "known_errors": ["Against 15 barriers of small molecules on Ru, Rh, Ir and NiAl, derived from measurements (three are those of functionals that match molecular beams, one of them RPBE), the mean absolute error was 0.41 eV (46% of the mean size) in rev-vdW-DF2, 0.50 (55%) in r²SCAN+rVV10, 0.35 (39%) in optB88-vdW and 0.16 (18%) in RPBE. On average rev-vdW-DF2 put the 7 from the gas 0.56 eV (77%) too low, the 5 splittings on the surface 0.29 eV (31%) too low and the 3 recombinations 0.28 eV (22%) too high. In rev-vdW-DF2, 29 differences between them of over 0.2 eV (0.87 on average) were 58% off, and 86% had the right sign. So rev-vdW-DF2 missed our pass mark (0.2 eV and 25%, with differences under 50% off and 85% right in sign). RPBE met it. Trends between faces are barely tested. No measured case had a halogen, a precursor or a large ligand, or was on Mo or a silicide.", "A random 162 steps were searched again on PET-MAD alone, about three times as hard and from another seed. In rev-vdW-DF2 its top was over 0.1 eV lower (about 14% of a typical barrier) in 24, and that much higher in 11. Only 10 of the lower ones were converged saddles that lead to the products, and those were at most 0.5 eV lower.", "As a test of the program alone, VASP made r²SCAN+rVV10 single points on the same structures for 1099 steps of smaller fragments without spin. Its barriers differed from our DFT code's by a mean 0.004 eV (0.6% of their mean size), and by at most 0.03."], "outcome": "The top is a saddle that was converged on DFT's forces, with a negative curvature along its mode. DFT relaxations from its two sides gave the structures before and after it. Those could stop at 0.05 eV/Å, so either may be a shelf and no true minimum.", "top_above_the_reactants_eV": {"rev-vdW-DF2": 1.74, "r²SCAN+rVV10": 1.88, "optB88-vdW": 1.71, "RPBE": 1.86, "range": "0.17 eV, 9% of their mean size (0.17 eV without RPBE)"}, "reaction_energy_eV": {"rev-vdW-DF2": 0.45, "r²SCAN+rVV10": 0.41, "optB88-vdW": 0.45, "RPBE": 0.4, "range": "0.05 eV, 12% of their mean size (0.04 eV without RPBE)", "signs": "agree"}, "rates": {"about": "By transition-state theory, at kT/h over the highest in free energy of the top and the two sides, with no tunnelling, diffusion or count of equivalent paths. Where two fragments meet, a constant is per site, and is to be multiplied by both coverages. The adsorbate's atoms vibrate harmonically on a rigid slab, with imaginary modes and those under 50 cm⁻¹ raised to that, which understates the entropy of what is loosely bound.", "°C": [200, 300, 400], "forward": {"rev-vdW-DF2_zero_point_change_to_the_top_eV": -0.16, "rev-vdW-DF2_prefactor_over_the_top_at_300_°C_per_s": "5.6e+12", "log10_rate_constant_per_s": {"rev-vdW-DF2": [-4.1, -1.1, 1.0], "r²SCAN+rVV10": [-5.6, -2.3, 0.0], "optB88-vdW": [-3.8, -0.8, 1.2], "RPBE": [-5.4, -2.2, 0.1], "range": [1.8, 1.5, 1.2], "range_without_RPBE": [1.8, 1.5, 1.2]}}, "backward": {"rev-vdW-DF2_zero_point_change_to_the_top_eV": -0.04, "rev-vdW-DF2_prefactor_over_the_top_at_300_°C_per_s": "7.1e+12", "log10_rate_constant_per_s": {"rev-vdW-DF2": [-0.6, 1.8, 3.5], "r²SCAN+rVV10": [-2.4, 0.3, 2.2], "optB88-vdW": [-0.2, 2.1, 3.8], "RPBE": [-2.4, 0.3, 2.2], "range": [2.2, 1.8, 1.6], "range_without_RPBE": [2.2, 1.8, 1.6]}}}, "in_rev-vdW-DF2": {"apart": {"CH3CC*": "C to 1 Mo and 2 Si; C to 1 Mo and 1 Si", "CH2CC*": "C to 1 Mo and 2 Si; C to 1 Mo and 1 Si; C to 1 Si", "H*": "H to 1 Si"}, "along_the_path": {"before": {"eV_against_the_top_on_the_structures_mesh": -1.73, "parting_C3–H5_Å": 1.1, "bonded": "C to 1 Mo and 2 Si; C to 1 Mo and 1 Si"}, "top": {"eV_against_the_top_on_the_structures_mesh": 0.0, "parting_C3–H5_Å": 1.85, "bonded": "C to 1 Mo and 2 Si; C to 1 Mo and 1 Si; H to 1 Si"}, "after": {"eV_against_the_top_on_the_structures_mesh": -0.39, "parting_C3–H5_Å": 2.98, "bonded": "C to 1 Mo and 2 Si; C to 1 Mo and 1 Si; H to 1 Si"}}, "at_the_top": {"bonds_to_the_slab_Å": {"C1–Si(s)": [1.85, 1.93], "C1–Mo(s)": [2.25], "C2–Si(s)": [2.01], "C2–Mo(s)": [2.28], "H5–Si(s)": [1.58]}, "own_bonds_Å": {"C1–C2": 1.46, "C2–C3": 1.4, "C3–H4": 1.09, "C3–H6": 1.09}, "bader_charge_e": -2.57, "bader_charges_e": {"C1": -1.51, "C2": -0.65, "C3": -0.01, "H4": 0.05, "H5": -0.51, "H6": 0.06}, "work_function_eV": {"clean": 4.58, "with_it": 4.31}, "d_band_centre_of_the_bonded_atoms_when_clean_eV": -0.28, "largest_move_of_a_slab_atom_Å": 0.85, "wavenumbers_cm-1": "572i 201 282 358 378 414 520 556 653 775 942 970 1046 1319 1431 1582 3020 3110", "structure_Å": "C1 0.00 0.00 0.64; C2 -0.43 -1.35 1.00; C3 0.15 -2.16 1.98; H4 -0.08 -3.23 2.02; H5 1.85 -2.59 1.40; H6 0.56 -1.72 2.89; Mo(s) 0.13 -1.28 -1.20; Si(s) -0.90 1.28 -0.35; Si(s) 1.85 0.21 0.15; Si(s) -1.86 -2.28 -0.04; Si(s) 2.31 -2.20 -0.07"}}, "doubts": ["Some of these results are doubtful; see the notes after them."], "notes_on_the_results": {"doubts": ["CH3CC* moves distant atoms of the slab by up to 0.58 Å, so its energy may include a change of the face itself.", "The top moves distant atoms of the slab by up to 0.6 Å, so its energy may include a change of the face itself."]}, "run_times": ["a search for a fragment's poses with the learned potential PET-MAD (90 atoms): 591 s on 16 vCPUs (AMD EPYC).", "a search for a step's saddles with the learned potential PET-MAD (90 atoms): 1,252 s on 16 vCPUs (AMD EPYC).", "rev-vdW-DF2 search for a saddle and its ends in our DFT code, with the learned potential PET-MAD choosing the steps (90 atoms): 523 s on 16 vCPUs (AMD EPYC).", "rev-vdW-DF2 relaxation of a slab in our DFT code (84 atoms): 23 s on 16 vCPUs (AMD EPYC).", "rev-vdW-DF2 single point on a slab in our DFT code, with a search for lower electronic states, 3 runs (84 to 90 atoms): 16 to 297 s each on 16 vCPUs (AMD EPYC, Intel Xeon).", "r²SCAN+rVV10 single point on a slab in our DFT code, with a search for lower electronic states, 2 runs (84 to 90 atoms): 92 to 104 s each on 16 vCPUs (AMD EPYC).", "optB88-vdW single point on a slab in our DFT code, with a search for lower electronic states, 2 runs (84 to 90 atoms): 29 to 49 s each on 16 vCPUs (AMD EPYC, Intel Xeon).", "RPBE single point on a slab in our DFT code, with a search for lower electronic states, 2 runs (84 to 90 atoms): 41 to 52 s each on 16 vCPUs (AMD EPYC, Intel Xeon).", "searches for saddles and their ends with a learned potential, and not DFT (90 atoms): 24 s on one shared H100.", "rev-vdW-DF2 force constants of an adsorbate by finite differences in our DFT code (90 atoms): 1,035 s on 16 vCPUs (Intel Xeon)."]}